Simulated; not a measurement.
{"formula": "La11Ru3C18", "space_group": "R-3", "property": "relaxed structure and formation energy", "method": {"name": "r²SCAN", "program": "dft", "known_error": "On alloys and other crystals with few anions or none in our tests, it missed measured formation enthalpies by 0.05 eV per atom and volumes by 1.5% on average. Its competing phases and elements may have used any of our builds. Put on one zero, their energies agreed within 0.13 meV per atom in nine of ten, but about one magnetic run in fifty ended in another state."}, "notes": ["A learned potential took the relaxation's first steps, and DFT finished it. No distortion of lower symmetry was looked for, except any that an order of spins or orbitals brings, so the crystal may be unstable against one.", "The hull is built from a list of measured and predicted phases of these elements, in the same method. Most of those were relaxed by a learned potential and then loosely by DFT, which in a few left the potential's cell as it was.", "In our tests the cohesive energies of 22 transition metals missed by 0.4 eV per atom on average, and a compound carries its elements' errors in proportion.", "The states at the Fermi level are averaged over about 0.1 eV.", "A label such as La1 counts that element's sites, in the structure's order.", "The formation energy is relative to double hcp La, hcp Ru and graphite.", "Our list of phases has no other structure of this formula, so none was compared."], "values": {"formation_energy_eV_per_atom": -0.375, "energy_above_hull_meV_per_atom": 0, "cohesive_energy_eV_per_atom": 6.6, "band_gap_eV": 0.0, "states_at_fermi_level_per_eV_per_atom": 0.34, "unenhanced_sommerfeld_coefficient_mJ_per_K2_per_mol_of_atoms": 0.8, "density_g_per_cm3": 6.08, "volume_Å3_per_atom": 17.47, "magnetic_order": "none", "dimensions_of_bonding": 3, "is_polar": false, "nearest_neighbours_Å": {"C–C": 1.32, "Ru–C": 1.9, "La–C": 2.64}, "neighbours": {"La1 and La2": "6 C at 2.64 to 2.73 Å and 7 La at 3.38 to 3.68 Å [LaC₆ octahedron, angles 80 to 108°; more C from 3.65 Å]", "La3": "8 C at 2.72 to 3.11 Å, 3 Ru (1 at 3.31, 1 at 3.60 and 1 at 3.67 Å) and 3 La (1 at 3.38, 1 at 3.81 and 1 at 3.92 Å)", "La4": "9 C at 2.71 to 3.32 Å, 3 Ru (1 at 3.38 and 2 at 3.63 Å) and 3 La (1 at 3.42, 1 at 3.75 and 1 at 3.81 Å) [1 more C at 3.95 Å]", "La5": "8 C at 2.73 to 2.92 Å, 1 Ru at 3.25 Å and 4 La at 3.66 to 3.79 Å [1 more C at 3.35 Å]", "Ru": "3 C (1 at 1.90, 1 at 1.91 and 1 at 1.92 Å) and 9 La at 3.25 to 3.70 Å", "C1, C2 and C3": "1 C at 1.32 to 1.33 Å, 1 Ru at 1.90 to 1.92 Å (C–C–Ru 166 to 177°) and 4 La at 2.71 to 3.03 Å", "C4": "1 C at 1.33 Å and 6 La at 2.72 to 2.97 Å", "C5": "1 C at 1.32 Å and 5 La (4 at 2.64 to 2.78 and 1 at 3.13 Å)", "C6": "1 C at 1.32 Å and 6 La (4 at 2.65 to 2.78 and 2 at 3.11 to 3.32 Å)"}, "lowest_mixture_of_other_formulas": [{"formula": "La7Ru4C9", "space_group": "C2/m", "share_of_atoms": 0.469, "formation_energy_eV_per_atom": -0.371, "structure_is_by_analogy": true}, {"formula": "LaC2", "space_group": "C2/c", "share_of_atoms": 0.445, "formation_energy_eV_per_atom": -0.324, "structure_is_from": "Alexandria"}, {"formula": "La4C7", "space_group": "P2_1/c", "share_of_atoms": 0.086, "formation_energy_eV_per_atom": -0.325, "structure_is_by_analogy": true}], "energy_above_that_mixture_meV_per_atom": -29}, "structure": {"cell": {"a": 15.537, "c": 16.045}, "sites": [["La", "6c", 0, 0, 0.1408], ["La", "6c", 0, 0, 0.3547], ["La", "18f", 0.0866, 0.2364, 0.4194], ["La", "18f", 0.0922, 0.5184, 0.7466], ["La", "18f", 0.0885, 0.2387, 0.7509], ["Ru", "18f", 0.006, 0.3413, 0.9172], ["C", "18f", 0.0474, 0.2461, 0.5849], ["C", "18f", 0.051, 0.2358, 0.2491], ["C", "18f", 0.0538, 0.2503, 0.9165], ["C", "18f", 0.0622, 0.1561, 0.2479], ["C", "18f", 0.0828, 0.1834, 0.9168], ["C", "18f", 0.0805, 0.1828, 0.5852]], "relaxed_in": "r²SCAN", "before_relaxation": {"source": "a guess, made by putting other elements into another crystal's structure, and relaxing or resizing it with learned potentials", "space_group": "R-3", "cell": {"a": 15.36, "c": 16.033}, "sites": [["La", "6c", 0, 0, 0.136], ["La", "6c", 0, 0, 0.3619], ["La", "18f", 0.0837, 0.2464, 0.4198], ["La", "18f", 0.0836, 0.5084, 0.7475], ["La", "18f", 0.0889, 0.244, 0.7506], ["Ru", "18f", 0.0031, 0.3412, 0.9174], ["C", "18f", 0.0448, 0.2387, 0.5853], ["C", "18f", 0.0464, 0.2311, 0.2497], ["C", "18f", 0.0495, 0.2461, 0.9165], ["C", "18f", 0.0656, 0.1562, 0.2491], ["C", "18f", 0.0913, 0.1893, 0.9169], ["C", "18f", 0.0945, 0.1896, 0.5839]]}}, "notes_on_the_results": {"notes": ["Through its 6 to 9 C, each La shares faces with 6 to 7 La, edges with 0 to 4 La and 0 to 1 Ru, and corners with 4 to 9 La and 0 to 2 Ru. Through its 3 C, Ru shares edges with 3 La, and corners with 6 La.", "The LaC₂ in the mixture lies 2 meV per atom below a measured form, which is in space group I4/mmm (COD 4124622).", "The relaxed crystal is itself among the listed phases, one built by analogy with a form of La₁₁Mn₃C₁₈.", "No lower state came from starting with parallel spins."]}, "run_times": {"relaxation_and_ground_state": ["The learned potential PET-MAD, first guess at the structure, which DFT may not use (64 atoms): 16 s on 4 vCPUs (AMD EPYC).", "r²SCAN single point, 5 runs (64 atoms): from 30 s (81 k-points) to 71 s (54 k-points, light settings) on 16 vCPUs (Intel Xeon), summing to 4.2 min.", "r²SCAN relaxation (64 atoms, 54 k-points, 9 steps): 2.3 min on 16 vCPUs (Intel Xeon).", "r²SCAN single point with band energies (64 atoms, 54 k-points, bands at 55 k-points): 2.2 min on 16 vCPUs (Intel Xeon).", "Together these used 2.3 vCPU-hours."]}}